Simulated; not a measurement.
{"title": "A matched pair for the selective deposition of HfO₂: HfCp₂Cl₂, with no inhibitor, on oxidised W and on SiO₂", "precursor": "HfCp₂Cl₂ [dichlorobis(cyclopentadienyl)hafnium]", "series": ["Selective deposition: HfCp₂Cl₂ [dichlorobis(cyclopentadienyl)hafnium], with no inhibitor, on two surfaces. The first is each member in turn, and the second is amorphous SiO₂ with 4.1 OH per nm²", "Selective deposition: each precursor, with no inhibitor, on two surfaces. The first is amorphous WO₃ with 4.1 OH per nm² (a model of tungsten's native oxide), and the second is amorphous SiO₂ with 4.1 OH per nm²"], "method": "Plane-wave PAW DFT, on periodic slabs. Learned potentials quenched any glass and proposed the poses and paths, and r²SCAN+rVV10 refined the lowest, so it gives the structures, bond lengths and charges. The other functionals' energies are single points on those structures, with hybrids only where the slab has a gap. A lower pose or path may exist, and only a few sorts of first reaction were searched.", "known_errors": "Such calculations failed our test of whether they predict a measured selectivity. A kinetic rule, which we fixed beforehand, turned their energies into a call of growth on one surface, on the other, or with no selectivity. It was right for 22 of 50 published cases (44%), where always saying “no selectivity” is right for 25. Of the 25 selective cases it got 6 and had 3 backwards, and it called 9 of the other 25 selective. Where all the functionals agreed it was right for 19 of 38. On 24 further cases it got 11, as does that same guess. This tests the slabs, the energies and that rule together, and says nothing of any one energy's accuracy. The simpler comparisons of rates that are given here weren't tested themselves, and neither they nor the methods' agreement should be read as a forecast of whether or where a film grows. Each surface is one small, ideal patch, which is taken to stay as it is. A rate is that of the most reactive site that was found, however scarce, so a face with few such sites can seem as reactive as one with many. Steps, grain boundaries, dirt, later reactions, the precursor's decomposition in the gas and the growth of nuclei are left out, so a ratio of first steps' rates isn't a film's selectivity. This method's transition states missed our check against measurements: r²SCAN+rVV10 put 18 of 19, mostly of small molecules on silicon and metals, lower against the gas than experiments do, and was off by 0.38 eV on average (76% of their mean size, or 3.7 decades in a rate at 250 °C), and rev-vdW-DF2 by 0.30 eV (59%). A second check judged r²SCAN+rVV10's mean errors by pass marks that we fixed beforehand. Its measurements are mostly of small molecules, and its desorptions mostly of weakly bound ones, near 200 K. The 55 free-energy barriers to desorption from metals were 22% off, mostly too high, which passes, but is no better than guessing one value for all (rev-vdW-DF2 was 30% off, mostly too low, and misses). Without Au and Ag r²SCAN+rVV10's error is 32%, which would miss. The 31 on bare oxides and graphite were 18% off, which passes (rev-vdW-DF2 was 29% off, and misses). The 20 prefactors of desorption were 1.5 decades off, mostly too high, which only just passes, but is no better than guessing one value for all. The 16 free-energy barriers to a first reaction on metals were 26% off, mostly too low, which misses (rev-vdW-DF2 was 26% off, mostly too low, and misses). The 14 free-energy barriers to a layer's decomposition on metals were 51% off, mostly too high, which misses, and is no better than guessing one value for all (rev-vdW-DF2 was 50% off, and misses). The worst was four times too high, in a perfect layer that left its fragments no free site, and 3 more layers gave no value. The 10 chances that a precursor reacts at a collision were 4.2 decades off, too high in 8, which misses, and is no better than guessing one value for all (rev-vdW-DF2 was 4.0 decades off, too high in 8, and misses). About half of those references are our estimates from the dose that saturates a face, whereas the calculation is for its best site. The 12 chances that H₂ or CH₄ reacts at a collision with a metal were 1.6 decades off, too high in 12, which passes (rev-vdW-DF2 was 1.0 decades off, too high in 10, and passes). The 43 full layers' densities were 27% off, which misses. On metals the outcome was right for 42 of 43 molecules that react on heating, and 18 of 27 that leave whole, which misses. Another 5 of its slowest cases hadn't ended. No rate was checked for a precursor of Mo, Ru or Hf, on a native oxide, or for any precursor on a layer. The SiO₂ slab isn't in its lowest form. The values here count from the slab as it was prepared, unless they say otherwise.", "definitions": "Energies are electronic ones, in eV, with no zero-point term. A binding energy, a top and a reaction energy count from the surface and the molecule apart, and are negative where they lie lower. A reaction's top is its highest saddle, or what stands in for one, and its products may lie higher still. Its barrier is that top above the whole molecule's bound state, as it's given. No barrier was searched between that state and the gas or a path's start, so the desorption barrier is taken as the binding's size. A reaction's values are those of the site where its path was followed, and its product may lie lower at another. A table of the fastest reaction's rates takes each method's own fastest at each temperature. A star marks what is bound to the surface, and ·H a molecule or ligand that has taken up a hydrogen.", "rates": {"about": "Rates are by transition-state theory, from each named method's energies on r²SCAN+rVV10's structures, with a value for each temperature. The spread is the range of the methods' logarithms. rev-vdW-DF2 and optB88-vdW are close kin, so their agreement shows little. Gases are ideal, with their translation, rigid rotation, symmetry number and spin. Calculated vibrations are r²SCAN+rVV10's harmonic ones, of the whole molecule and of the surface's light atoms that it engages. A small imaginary one counts as real, and any under 50 cm⁻¹ is raised to that. Estimated vibrations come from a rule of ours, which turns a gas's rigid motions into soft vibrations and is fitted to calculated ones, so their prefactors are only typical ones. On 919 calculated states, most of them outside that fit, it misses the free energy's thermal part by 12% on average (about 13-fold in a rate at 280 °C), and by far more with bulky ligands, so it's shifted to match a like calculated state where there is one. Every site is taken to cover 0.2 nm², to match the calculated one, to ignore its neighbours and to trap each molecule that strikes it while it's empty. Desorption follows from that by detailed balance. “At once” marks a constant over kT/h, about 10¹³ s⁻¹, where this theory fails and no spread is given. A reaction's rate is how fast an unreacted site is converted for good, if that were its only reaction. A product can fall back until its by-product leaves, or until a further step uses it up, which is assumed to take a second. Only the time that a site spends unreacted is counted, so a rate can exceed that step's. The rate includes the wait for a molecule, so it can't exceed the collisions, and methods that all reach that limit may still differ on the barrier. Tunnelling, other conformers and a weakly bound molecule's free gliding are left out, so the spread isn't the whole error. These are single steps on an ideal face, and not rates of growth.", "celsius": [150, 250, 350], "pressures_Pa": {"precursor": 10}}, "surfaces": {"oxidised W": {"is": "amorphous WO₃ with 4.1 OH per nm² (a model of tungsten's native oxide)", "note": "This is one patch of 1.5 nm² of one glass, whose sites differ from each other and from other patches'. All of its W is W(VI), where a real native oxide has lower oxides and the metal beneath it, which can take or give electrons.", "slab's_band_edges_from_the_vacuum_eV": {"r²SCAN+rVV10": {"highest_filled": -8.19, "lowest_empty": -5.36}, "HSE06-D3(BJ)": {"highest_filled": -8.97, "lowest_empty": -5.14}}}, "SiO₂": {"is": "amorphous SiO₂ with 4.1 OH per nm²", "note": "This is one patch of 1.5 nm² of one glass, whose sites differ from each other and from other patches'. It has strained small rings, and hollows about 5 Å deep.", "its_form_here": "These are the values of another form of the surface, 0.02 eV below the prepared one in r²SCAN+rVV10, to which it relaxed once a molecule was taken off.", "slab's_band_edges_from_the_vacuum_eV": {"r²SCAN+rVV10": {"highest_filled": -7.93, "lowest_empty": -1.73}, "HSE06-D3(BJ)": {"highest_filled": -8.87, "lowest_empty": -1.55}}}}, "precursor_on_the_clean_surfaces": {"oxidised W": {"cell": "1.46 nm², 105 atoms before the gas, 1×1 k-points and 540 eV", "doubts": ["Some of these results are doubtful; see the notes after them."], "whole_molecule": {"held_by": "2 hydrogen bonds between its Cl and the face's H", "shortest_distances_Å": {"its Cl to the face's H": 2.12}, "bader_charge_of_the_bound_molecule_e": 0.1, "binding_energy_eV": {"r²SCAN+rVV10": -1.01, "rev-vdW-DF2": -0.89, "optB88-vdW": -1.16, "HSE06-D3(BJ)": -1.24, "ωB97M-V": -1.05, "spread": "0.35 eV (35%)"}, "vibrations": "calculated", "desorption": {"log10_prefactor_per_second_at_250_C": 17.9, "log10_rate_constant_per_second": {"r²SCAN+rVV10": [6.9, 9.1, 10.5], "rev-vdW-DF2": [8.4, 10.2, 11.4], "optB88-vdW": [5.1, 7.6, 9.2], "HSE06-D3(BJ)": [4.2, 6.8, 8.6], "ωB97M-V": [6.5, 8.7, 10.2], "spread": [4.2, 3.4, 2.8]}}}, "fastest_reaction_by_r²SCAN+rVV10_at_250_C": {"equation": "O–H* + HfCp₂Cl₂ → O–Hf(C₅H₅)₂Cl* + HCl", "sort": "exchange of its Cl with the face's O–H", "lengths_at_its_top_Å": {"O–H, parting": 1.28, "H–Cl, forming": 1.51, "Hf–O, forming": 2.15}, "barrier_eV": {"r²SCAN+rVV10": 0.65, "rev-vdW-DF2": 0.67, "optB88-vdW": 0.66, "HSE06-D3(BJ)": 0.72, "ωB97M-V": 0.8, "spread": "0.15 eV (23%)"}, "top_eV": {"r²SCAN+rVV10": -0.36, "rev-vdW-DF2": -0.22, "optB88-vdW": -0.5, "HSE06-D3(BJ)": -0.52, "ωB97M-V": -0.25, "spread": "0.30 eV (83%)"}, "reaction_energy_with_the_by_product_in_the_gas_eV": {"r²SCAN+rVV10": -0.28, "rev-vdW-DF2": -0.21, "optB88-vdW": -0.46, "HSE06-D3(BJ)": -0.5, "ωB97M-V": -0.36, "spread": "0.29 eV (104%)"}, "desorption_barrier_of_the_by_product_eV": {"r²SCAN+rVV10": 0.55, "rev-vdW-DF2": 0.51, "optB88-vdW": 0.56, "HSE06-D3(BJ)": 0.56, "ωB97M-V": 0.43, "spread": "0.13 eV (24%)"}, "vibrations": "calculated", "log10_prefactor_per_second_at_250_C": 11.7}, "log10_rate_of_the_fastest_reaction_per_site_per_second": {"r²SCAN+rVV10": [2.8, 1.8, 1.1], "rev-vdW-DF2": [1.2, 0.5, 0.1], "optB88-vdW": [4.0, 3.2, 2.3], "HSE06-D3(BJ)": [4.0, 3.3, 2.5], "ωB97M-V": [1.5, 0.7, 0.3], "spread": [2.8, 2.8, 2.4]}, "other_reactions": [{"equation": "HfCp₂Cl₂ → Hf(C₅H₅)₂Cl* + Cl*", "doubts": ["Some of these results are doubtful; see the notes after them."], "r²SCAN+rVV10": {"top_eV": -0.64, "reaction_energy_eV": -0.95}, "notes_on_the_results": {"doubts": ["At 250 °C its product mostly falls back.", "Another proposed path, which might be lower, came to nothing in DFT."]}}, {"equation": "O–H* + HfCp₂Cl₂ → O–Hf(C₅H₅)Cl₂* + CpH", "doubts": ["Some of these results are doubtful; see the notes after them."], "r²SCAN+rVV10": {"top_eV": 0.28, "reaction_energy_with_the_by_product_in_the_gas_eV": -0.23, "the_same_with_the_product_settled_to_a_lower_form_which_the_rates_do_not_use_eV": -0.91}, "notes_on_the_results": {"doubts": ["Another proposed path, which might be lower, came to nothing in DFT."]}}], "notes_on_the_results": {"doubts": ["D3's coefficients for W switch near these structures, by a step of about 0.13 eV for each such atom, so HSE06-D3(BJ)'s values are less sure."]}}, "SiO₂": {"cell": "1.45 nm², 101 atoms before the gas, 1×1 k-points and 540 eV", "whole_molecule": {"held_by": "1 hydrogen bond between its Cl and the face's H", "shortest_distances_Å": {"its Cl to the face's H": 2.09}, "bader_charge_of_the_bound_molecule_e": 0.07, "binding_energy_eV": {"r²SCAN+rVV10": -1.31, "rev-vdW-DF2": -1.22, "optB88-vdW": -1.56, "HSE06-D3(BJ)": -1.51, "ωB97M-V": -1.39, "spread": "0.34 eV (26%)"}, "vibrations": "calculated", "desorption": {"log10_prefactor_per_second_at_250_C": 18.4, "log10_rate_constant_per_second": {"r²SCAN+rVV10": [4.0, 6.7, 8.6], "rev-vdW-DF2": [5.1, 7.6, 9.3], "optB88-vdW": [1.0, 4.3, 6.6], "HSE06-D3(BJ)": [1.6, 4.8, 7.0], "ωB97M-V": [3.0, 6.0, 7.9], "spread": [4.1, 3.3, 2.7]}}}, "fastest_reaction_by_r²SCAN+rVV10_at_250_C": {"equation": "O–H* + HfCp₂Cl₂ → O–Hf(C₅H₅)₂Cl* + HCl", "sort": "exchange of its Cl with the face's O–H", "lengths_at_its_top_Å": {"O–H, parting": 1.08, "H–Cl, forming": 1.72, "Hf–O, forming": 2.19}, "barrier_eV": {"r²SCAN+rVV10": 0.87, "rev-vdW-DF2": 0.93, "optB88-vdW": 1.03, "HSE06-D3(BJ)": 1.04, "ωB97M-V": 0.96, "spread": "0.17 eV (20%)"}, "top_eV": {"r²SCAN+rVV10": -0.45, "rev-vdW-DF2": -0.29, "optB88-vdW": -0.53, "HSE06-D3(BJ)": -0.47, "ωB97M-V": -0.43, "spread": "0.24 eV (53%)"}, "reaction_energy_with_the_by_product_in_the_gas_eV": {"r²SCAN+rVV10": -0.23, "rev-vdW-DF2": -0.16, "optB88-vdW": -0.34, "HSE06-D3(BJ)": -0.26, "ωB97M-V": -0.26, "spread": "0.18 eV (78%)"}, "desorption_barrier_of_the_by_product_eV": {"r²SCAN+rVV10": 0.3, "rev-vdW-DF2": 0.26, "optB88-vdW": 0.33, "HSE06-D3(BJ)": 0.27, "ωB97M-V": 0.26, "spread": "0.07 eV (23%)"}, "vibrations": "calculated", "log10_prefactor_per_second_at_250_C": 11.3, "notes_on_the_results": {"doubts": ["A path with a saddle 0.41 eV lower was passed over, for its poorer product or its other stages."]}}, "log10_rate_of_the_fastest_reaction_per_site_per_second": {"r²SCAN+rVV10": [1.7, 1.1, 0.4], "rev-vdW-DF2": [0.2, -0.4, -0.9], "optB88-vdW": [0.0, 1.7, 1.1], "HSE06-D3(BJ)": [-0.2, 1.2, 0.5], "ωB97M-V": [0.8, 0.9, 0.3], "spread": [1.9, 2.1, 2.0]}, "other_reactions": [{"equation": "O–H* + HfCp₂Cl₂ → O–Hf(C₅H₅)Cl₂* + CpH", "r²SCAN+rVV10": {"top_eV": 0.07, "reaction_energy_with_the_by_product_in_the_gas_eV": -0.76}, "notes_on_the_results": {"doubts": ["A neighbouring proton served, and at the path's end its group hasn't got the reacting group's own in return."]}}]}}, "comparison": {"about": "These are calculated steps on ideal slabs, and no forecast of whether or where a film grows, even where the methods agree. A rule that we built on such steps called 22 of 50 published cases of selective deposition rightly (44%), where always saying “no selectivity” gets 25. What follows comes from the same states as the rates above. The precursor's uptake is how often an empty site gains it for at least a second. Where the bound molecule stays that long, every collision is assumed to count, less any that a calculated saddle before that state turns back. Otherwise it's the collisions times the chance of its likeliest reaction that leaves its central atom there. It has a range where a product can fall back or carry that atom off, or where the whole molecule, if it ignored its neighbours, would fill most sites but leaves within a second, as the further step that uses that state up takes a second or no time. Where r²SCAN+rVV10 has a by-product leave within that second, its calculated exit is the further step, and gives no range.", "log10_of_the_precursor's_uptake_on_oxidised W_over_that_on_SiO₂": {"r²SCAN+rVV10": ["-1.4 to 2.0", "0.7 to 2.7", "0.8 to 2.6"], "rev-vdW-DF2": ["1.0 to 3.4", "0.9 to 3.1", "0.9 to 2.8"], "optB88-vdW": ["-0.1 to 0.9", 1.3, "1.3 to 2.8"], "HSE06-D3(BJ)": ["-0.1 to 1.7", 2.1, "1.9 to 3.2"], "ωB97M-V": ["-2.6 to -0.4", -0.2, 0.0], "spread": [3.8, 3.3, 3.2]}, "at_250_C": "By r²SCAN+rVV10, on oxidised W the precursor is taken up by reacting (O–H* + HfCp₂Cl₂ → O–Hf(C₅H₅)₂Cl* + HCl), at about 10^2 s⁻¹, or at about 10^4 s⁻¹ if the product of another path (HfCp₂Cl₂ → Hf(C₅H₅)₂Cl* + Cl*), which can fall back, is used up at once. On oxidised W that reaction may have an easier way than the one that is given, so the rate may be too low. On SiO₂ the precursor is taken up by reacting (O–H* + HfCp₂Cl₂ → O–Hf(C₅H₅)₂Cl* + HCl), at about 10^1 s⁻¹. On SiO₂ that reaction may have an easier way than the one that is given, so the rate may be too low. Its calculated uptake is left undecided between the two by r²SCAN+rVV10 and rev-vdW-DF2, but at least tenfold faster on oxidised W by optB88-vdW and HSE06-D3(BJ), but within tenfold on the two by ωB97M-V. It's over 1 s⁻¹ on both by r²SCAN+rVV10, optB88-vdW, HSE06-D3(BJ) and ωB97M-V."}, "run_times": {"about": "Measured hours of all the calculations that this pair draws on, most of which other records share. A card is a GPU.", "programs": ["dft", "dft", "PET-MAD-S 1.6.0", "simple-dftd3 1.7"], "r²SCAN+rVV10": {"core_hours": 734.93, "card_hours": 0.24}, "rev-vdW-DF2": {"core_hours": 11.35}, "optB88-vdW": {"core_hours": 12.65}, "HSE06-D3(BJ)": {"core_hours": 71.12, "card_hours": 0.06}, "ωB97M-V": {"core_hours": 73.68, "card_hours": 0.14}, "searches, and other runs": {"core_hours": 215.71, "card_hours": 0.21}}}